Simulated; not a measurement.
{"formula": "CaIrSn", "space_group": "P4/nmm", "property": "orbital make-up of the electronic states", "method": {"name": "r²SCAN+rVV10, with Löwdin's projections of the states", "program": "our DFT code", "known_error": "In our tests on 61 crystals, our DFT code and VASP agreed within 0.05 eV on a centre and 1 point on a share nine times in ten, but another choice of orbitals often changes a share by 10 to 60% of itself, and typically moves a centre by 0.1 eV, or by 0.3 for an early metal's d and 0.7 for a metal's p."}, "notes": ["Our DFT code projects the states on free atoms' orbitals, made orthogonal by Löwdin's method, and our own script averages over energy, so counts and shares are approximate.", "A shell's centre is the mean energy of the middle 80% of its filled states, over all its element's atoms, and its marks are the means around their 10% and 90% points. Its count includes its share of the bonds, so a formally empty shell has one too.", "Energies are from the Fermi level, and states are counted down to −12 eV, or −17 for Sn 5s and Sn 5p. A shell may have gaps between its marks, so its centre is a mean and needn't be a level. Weight in a distant band can pull a mark far out, and the centre too.", "Densities of states are of both spins, and are converged to about 5%, except beside narrow peaks and in dips. Those at the Fermi level are averaged over about 0.1 eV, so beside a steep edge they take in its tail.", "The rest of the states lies in shells that aren't named, such as most elements' outer s, or in no orbital, as between the atoms. Most metals' empty p shells aren't projected on, so their neighbours' counts and shares take in part of that weight.", "The empty d shell of Ca is projected on for the shares, and not for the counts.", "The d shell of Ca is wide enough to take in part of the neighbours' states, so its weight at the Fermi level can be too high.", "These states are calculated without spin–orbit coupling, which would split Ir 5d and Sn 5p."], "caution": "The crystal's structure or ground state is in some doubt; see the notes after the results.", "values": {"filled_shells": {"Ir 5d": {"electrons_per_atom": 8.3, "centre_eV": -2.8, "lower_mark_eV": -4.7, "upper_mark_eV": -1.4}, "Sn 5s": {"electrons_per_atom": 1.5, "centre_eV": -7.99, "lower_mark_eV": -9.4, "upper_mark_eV": -3.1}, "Sn 5p": {"electrons_per_atom": 3.3, "centre_eV": -3.12, "lower_mark_eV": -5.2, "upper_mark_eV": -0.7}}, "states_at_the_fermi_level_per_eV_per_atom": 0.46, "mean_states_per_eV_per_atom_in_ranges_from_the_fermi_level": {"−1.5 to 0 eV": 0.39, "−0.3 to 0 eV": 0.49, "0 to 0.3 eV": 0.46, "0 to 1.5 eV": 0.59}, "shares_at_the_fermi_level_percent": {"Ca 3d": 32, "Sn 5p": 28, "Ir 5d": 25, "Sn 5s": 1, "the rest": 13}, "states_at_the_fermi_level_per_eV_per_atom_of_its_element": {"Ca 3d": 0.44, "Ir 5d": 0.34, "Sn 5s": 0.017, "Sn 5p": 0.38}}, "structure": {"origin_choice": 2, "cell": {"a": 4.4, "c": 7.059}, "sites": [["Ca", "2c", 0.25, 0.25, 0.3074], ["Ir", "2a", 0.75, 0.25, 0], ["Sn", "2c", 0.25, 0.25, 0.7835]], "relaxed_in": "r²SCAN+rVV10", "starting_structure": "a guess, made by putting other elements into a known structure and scaling its cell"}, "ground_state": {"method": "r²SCAN+rVV10", "program": "our DFT code", "energy_above_hull_meV_per_atom": 28, "magnetic_order": "none"}, "notes_on_the_results": {"notes": ["Within 1.5 eV of the Fermi level the density of states, per eV and atom and averaged over about 0.1 eV, is highest (0.96) at the lower end of that range. Within 1.5 eV of the Fermi level it is lowest (0.25) at −0.85 eV.", "The remaining notes are on the crystal's structure and ground state.", "The crystal's relaxation moved far from the starting structure.", "The crystal's strongest bonds, judged by their lengths, formed layers before its relaxation, and now form a three-dimensional network.", "The crystal lies 28 meV per atom above another structure of this formula, one from OQMD in space group Pnma."]}, "run_times": {"this_property": ["Our DFT code, r²SCAN+rVV10 single point with density of states, 2 runs (6 atoms, 320 k-points, 2,250-point k-mesh for the density of states): 14 s each on 16 vCPUs (Intel Xeon).", "Of these, the runs added for the analysis of the shells (methods run: r²SCAN+rVV10) used 3.7 vCPU-minutes.", "Of these, the runs added for the analysis of the Fermi level (methods run: r²SCAN+rVV10) used 3.7 vCPU-minutes.", "A calculation may also rest on runs that weren't added for it."]}}